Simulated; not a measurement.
{"formula": "La2Pd2O5", "space_group": "P4_2/m", "property": "lattice thermal conductivity", "of": {"temperature_K": 300}, "method": {"name": "the phonons' Boltzmann equation with three-phonon, four-phonon and isotope scattering, and wave-like tunnelling between branches, on forces from r²SCAN", "program": "The DFT code, phono3py 4.13 and FourPhonon 1.3, with our own scripts for the force constants", "known_error": "In our test of r²SCAN near 300 K on 44 crystals that are bonded in three dimensions, it lay typically 13% above single crystals' measured values and 50% above polycrystals', and one in ten was off by a factor of 2."}, "notes": ["The conductivity is a mean over directions, for the perfect lattice as it is at 0 K, whether or not that survives to this temperature.", "The force constants were fitted to the forces in 78 randomly displaced supercells, with Born charges found by perturbation theory with r²SCAN.", "The strongest bonds set the cubic forces' share, which says little of a loosely held atom.", "The carriers' medians are weighted by the heat that each mode carries, and that of the free path needn't be the product of the other two. These medians follow whichever modes still carry the heat, so more scattering can raise them.", "Branches are counted from the lowest at each wavevector.", "The phonons' mesh has 441 wavevectors, and a listed mode's share of the heat is that of all its equivalent wavevectors together. The modes nearest Γ also stand for the longer waves that the mesh misses, so their shares, and those of the lowest frequencies, depend on the mesh.", "Tunnelling between branches is in the conductivity, and is left out of the shares of the heat and of the medians.", "The grains' walls are taken to scatter every phonon. The values by axis within one grain have the bulk crystal's tunnelling.", "Wavevectors q are in the reciprocal axes of the conventional cell.", "The remaining notes are on the crystal's structure and ground state.", "In our tests on compounds of Rh, Ir, Pd, Pt or Au with oxygen or a halogen, the gap in r²SCAN was typically 30 to 50% narrower than HSE06's, which may itself be too wide."], "values": {"conductivity_W_per_m_K": 8.4, "conductivity_by_axis_W_per_m_K": {"a": 7.5, "b": 7.5, "c": 10}, "isotopically_pure_conductivity_W_per_m_K": 8.6, "conductivity_in_100_nm_grains_W_per_m_K": 4.9, "conductivity_by_axis_within_one_100_nm_grain_W_per_m_K": {"a": 4.1, "b": 4.1, "c": 6.3}, "frequency_below_which_heat_is_carried_in_100_nm_grains_cm-1": {"50%": 75, "90%": 192}, "percent_of_heat_by_the_lowest_three_branches_in_100_nm_grains": 60, "lattice_thermal_diffusivity_mm2_per_s": 3.5, "isochoric_heat_capacity_MJ_per_m3_K": 2.41, "heat_carriers": {"median_free_path_nm": 81, "median_speed_km_per_s": 2.8, "median_lifetime_ps": 20, "percent_of_heat_capacity_that_carries_half_the_heat": 0.74}, "frequency_below_which_heat_is_carried_cm-1": {"50%": 53, "90%": 150}, "percent_of_heat_by_frequency_cm-1": {"0 to 25": 7, "25 to 50": 35, "50 to 75": 26, "75 to 100": 13, "100 to 125": 5, "125 to 150": 5, "150 to 175": 3, "175 to 200": 1, "200 to 225": 1, "over 225": 5}, "percent_of_heat_by_branch": {"1": 16, "2": 31, "3": 28, "4": 3, "5": 2, "6": 1, "7 to 54": 18}, "modes_that_carry_the_most_heat": [{"branch": 2, "at": "q = (1/7, 0, 1/9)", "equivalent_wavevectors": 8, "frequency_cm-1": 31, "speed_km_per_s": 3.2, "lifetime_ps": 110, "percent_of_heat": 6.4}, {"branch": 3, "at": "q = (1/7, 0, 0)", "equivalent_wavevectors": 4, "frequency_cm-1": 38, "speed_km_per_s": 5.3, "lifetime_ps": 61, "percent_of_heat": 5.9}, {"branch": 3, "at": "q = (0, 0, 1/9)", "equivalent_wavevectors": 2, "frequency_cm-1": 40, "speed_km_per_s": 6.0, "lifetime_ps": 86, "percent_of_heat": 4.8}, {"branch": 2, "at": "q = (1/7, 0, 0)", "equivalent_wavevectors": 4, "frequency_cm-1": 20, "speed_km_per_s": 3.3, "lifetime_ps": 91, "percent_of_heat": 3.5}, {"branch": 2, "at": "q = (1/7, 1/7, 1/9)", "equivalent_wavevectors": 8, "frequency_cm-1": 37, "speed_km_per_s": 3.1, "lifetime_ps": 67, "percent_of_heat": 3.3}, {"branch": 3, "at": "q = (1/7, 0, 1/9)", "equivalent_wavevectors": 8, "frequency_cm-1": 51, "speed_km_per_s": 5.1, "lifetime_ps": 22, "percent_of_heat": 3.2}, {"branch": 3, "at": "q = (1/7, 1/7, 0)", "equivalent_wavevectors": 4, "frequency_cm-1": 53, "speed_km_per_s": 5.0, "lifetime_ps": 33, "percent_of_heat": 2.4}, {"branch": 1, "at": "q = (1/7, 0, 1/9)", "equivalent_wavevectors": 8, "frequency_cm-1": 25, "speed_km_per_s": 2.9, "lifetime_ps": 45, "percent_of_heat": 2.2}], "heat_capacity_weighted_anharmonic_linewidth_percent_of_frequency": 1.1, "cubic_forces_at_classical_thermal_displacements_percent_of_harmonic": 16, "four_phonon_percent_of_heat_carrying_phonons_scattering": 3, "tunnelling_percent_of_conductivity": 4}, "structure": {"cell": {"a": 6.711, "c": 5.625}, "sites": [["La", "4j", 0.1078, 0.2632, 0], ["Pd", "4j", 0.4052, 0.6898, 0], ["O", "2e", 0, 0, 0.25], ["O", "8k", 0.2018, 0.5944, 0.2423]], "relaxed_in": "r²SCAN", "starting_structure": "a measured one from the Crystallography Open Database"}, "ground_state": {"method": "r²SCAN", "program": "dft", "energy_above_hull_meV_per_atom": 0, "magnetic_order": "none"}, "notes_on_the_results": {"notes": ["The conductivity would be 4% higher without four-phonon scattering, and unchanged in the relaxation-time approximation.", "Our own correction for the longest sound waves, which phono3py's mesh samples poorly, gives 14% of the conductivity.", "Tunnelling isn't calculated again for the mean values without four-phonon scattering, with one isotope of each element and in grains, but is held at 0.30 W/(m K).", "By the fitted force constants, the lowest optical mode at Γ is 99 cm⁻¹, moving the atoms mostly perpendicular to c, with 76% of its kinetic energy on La and 16% on Pd; and the lowest mode of the waves that double the cell, at X, is 61 cm⁻¹, moving the atoms mostly along c, with 84% of its kinetic energy on La.", "A separate calculation of its harmonic spectrum, by frozen waves, found no imaginary mode at its own wavevectors."]}, "run_times": {"this_property": ["Drawing of randomly displaced supercells: 2 s on 4 vCPUs (AMD EPYC).", "r²SCAN single point, 82 runs: from 10 s (54 atoms, 2×2×2 k-mesh) to 70 s (90 atoms, 2×2×2 k-mesh) on 16 vCPUs, summing to 35 min.", "r²SCAN DFPT permittivity and Born charges with their ground state (18 atoms, 54 k-points, further k-points of its own for the field's response): 22 s on 16 vCPUs (AMD EPYC).", "phono3py and FourPhonon, phonon Boltzmann transport with three-phonon scattering and randomly sampled four-phonon processes, after a fit of force constants to given forces (18 atoms, 441 three-phonon q-points): 4.8 min on 16 vCPUs (AMD EPYC).", "Together these used 11 vCPU-hours."]}}